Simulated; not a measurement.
{"formula": "Mg4NiPt5", "space_group": "P4/mmm", "property": "magnetic ground state among collinear orders", "method": {"name": "r²SCAN", "program": "dft", "known_error": "On metals of V to Ni other than oxides and halides in our tests, it told rightly whether a magnet has a net moment or is an antiferromagnet in 82 of 96, made strong magnets' net moments 14% too large on average, and gave moments to 13 of 22 that have no magnetic order. Its competing phases and elements may have used any of our builds. Put on one zero, their energies agreed within 0.13 meV per atom in nine of ten, but about one magnetic run in fifty ended in another state."}, "notes": ["The moments are spins alone, and a site's is that within a sphere whose radius is about 0.4 of its atom's shortest bond.", "A label such as Pt2 counts that element's sites, in the structure's order.", "The values with spin–orbit coupling rest on a further run, with no atom moved and the spins started along c. All the others leave it out.", "Moments that are too large can reverse the polarisation's sign, as they do in iron.", "In our tests r²SCAN made most magnetic metals' net moments too large, a few by over half. A weak moment can be several times too large, and even a large one may not be real."], "caution": "Some of these results are doubtful; see the notes after them.", "structure": {"cell": {"a": 2.925, "c": 17.526}, "sites": [["Mg", "2g", 0, 0, 0.1933], ["Mg", "2g", 0, 0, 0.3979], ["Ni", "1a", 0, 0, 0], ["Pt", "1d", 0.5, 0.5, 0.5], ["Pt", "2h", 0.5, 0.5, 0.0897], ["Pt", "2h", 0.5, 0.5, 0.2962]], "relaxed_in": "r²SCAN", "starting_structure": "a calculated one from the Alexandria database"}, "values": {"magnetic_order": "ferromagnetic", "kind_of_order_is_decided_in_this_method": false, "net_moment_μB_per_formula_unit": 1.34, "magnetisation_T": 0.1, "site_moments_μB": {"Ni": 1.04, "Pt2": 0.21}, "spin_polarisation_at_fermi_level_percent": -49, "with_spin_orbit": {"sizes_of_spin_moments_μB": {"Ni": 1.02, "Pt": {"from": 0.0, "to": 0.21}}, "net_spin_moment_μB_per_formula_unit": 1.35}, "without_it_on_the_same_k_points": {"sizes_of_spin_moments_μB": {"Ni": 1.04, "Pt": {"from": 0.0, "to": 0.21}}, "net_spin_moment_μB_per_formula_unit": 1.37}, "list_of_orders": [{"order": "parallel spins", "energy_meV_per_magnetic_atom": 0}, {"order": "spins opposed in half of the Ni–Ni pairs at 2.92 Å and none at 17.53 Å", "energy_meV_per_magnetic_atom": 5.0}, {"order": "spins opposed in half of the Ni–Ni pairs at 2.92 Å and half at 17.53 Å", "energy_meV_per_magnetic_atom": 5.1}, {"order": "spins opposed in half of the Ni–Ni pairs at 2.92 Å and all at 17.53 Å", "energy_meV_per_magnetic_atom": 6.5}, {"order": "spins opposed in all of the Ni–Ni pairs at 2.92 Å and none at 17.53 Å", "energy_meV_per_magnetic_atom": 25}]}, "ground_state": {"method": "r²SCAN", "program": "dft", "energy_above_hull_meV_per_atom": 34}, "notes_on_the_results": {"notes": ["By their coarse meshes of k-points, the list's energies can be several meV off.", "The polarisation is averaged over about 0.1 eV, and is negative since it favours the minority spin.", "The magnetic order is undecided, since the lowest states are too close to rank with confidence. One of them has opposed spins and no net moment, and the values are for another.", "This is the lowest state found from ten collinear starts. The list's distances and energies, per Ni, are from rougher runs with fewer k-points, on the structure relaxed from parallel spins. With the two compared states relaxed and with the full k-points, the best other state of short period lies 2.4 meV per Ni higher. An order that turns over less often, as with two layers up and two down, or unevenly, as with one spin in four, lies closer to parallel spins, at +2.2 meV per Ni with the full k-points, but isn't counted as the best other state. The list leaves out further states, from +8.4 up."]}}